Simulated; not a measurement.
{"formula": "MgSiO3", "space_group": "C2/c", "property": "lattice thermal conductivity", "of": {"temperature_K": 300}, "method": {"name": "the phonons' Boltzmann equation with three-phonon, four-phonon and isotope scattering, and wave-like tunnelling between branches, on forces from r²SCAN", "program": "The DFT code, phono3py 4.13 and FourPhonon 1.3, with our own scripts for the force constants", "known_error": "In our test of r²SCAN near 300 K on 44 crystals that are bonded in three dimensions, it lay typically 13% above single crystals' measured values and 50% above polycrystals', and one in ten was off by a factor of 2."}, "notes": ["The crystal is taken as perfectly ordered, and any mixing of its elements on one kind of site, as in a solid solution, would usually lower the conductivity, and greatly if their masses differ widely.", "The conductivity is a mean over directions, for the perfect lattice as it is at 0 K, whether or not that survives to this temperature.", "The force constants were fitted to the forces in 70 randomly displaced supercells, with Born charges found by perturbation theory with r²SCAN.", "The strongest bonds set the cubic forces' share, which says little of a loosely held atom.", "The carriers' medians are weighted by the heat that each mode carries, and that of the free path needn't be the product of the other two. These medians follow whichever modes still carry the heat, so more scattering can raise them.", "Branches are counted from the lowest at each wavevector.", "The phonons' mesh has 350 wavevectors, and a listed mode's share of the heat is that of all its equivalent wavevectors together. The modes nearest Γ also stand for the longer waves that the mesh misses, so their shares, and those of the lowest frequencies, depend on the mesh.", "Tunnelling between branches is in the conductivity, and is left out of the shares of the heat and of the medians.", "The grains' walls are taken to scatter every phonon. The values by axis within one grain have the bulk crystal's tunnelling.", "An element's sites are numbered in the order in which the structure lists them.", "Wavevectors q are in the reciprocal axes of the conventional cell.", "The remaining notes are on the crystal's structure and ground state.", "The gap in r²SCAN is typically 20 to 30% too narrow, by our tests."], "values": {"conductivity_W_per_m_K": 8.4, "conductivity_by_axis_W_per_m_K": {"a": 7.0, "b": 6.2, "c": 12}, "principal_conductivities_W_per_m_K": [6.2, 6.9, 12], "isotopically_pure_conductivity_W_per_m_K": 8.5, "conductivity_in_100_nm_grains_W_per_m_K": 5.7, "conductivity_by_axis_within_one_100_nm_grain_W_per_m_K": {"a": 4.8, "b": 3.9, "c": 8.7}, "frequency_below_which_heat_is_carried_in_100_nm_grains_cm-1": {"50%": 126, "90%": 374}, "percent_of_heat_by_the_lowest_three_branches_in_100_nm_grains": 57, "lattice_thermal_diffusivity_mm2_per_s": 3.4, "isochoric_heat_capacity_MJ_per_m3_K": 2.49, "heat_carriers": {"median_free_path_nm": 36, "median_speed_km_per_s": 4.3, "median_lifetime_ps": 6.7, "percent_of_heat_capacity_that_carries_half_the_heat": 0.79}, "frequency_below_which_heat_is_carried_cm-1": {"50%": 91, "90%": 301}, "percent_of_heat_by_frequency_cm-1": {"0 to 50": 22, "50 to 100": 33, "100 to 150": 17, "150 to 200": 7, "200 to 250": 6, "250 to 300": 5, "300 to 350": 3, "350 to 400": 2, "400 to 450": 2, "over 450": 4}, "percent_of_heat_by_branch": {"1": 24, "2": 29, "3": 18, "4": 2, "5": 3, "6": 2, "7 to 60": 22}, "modes_that_carry_the_most_heat": [{"branch": 2, "at": "q = (0, 1/5, 0)", "equivalent_wavevectors": 2, "frequency_cm-1": 39, "speed_km_per_s": 5.0, "lifetime_ps": 83, "percent_of_heat": 5.2}, {"branch": 1, "at": "q = (0, 0, 1/7)", "equivalent_wavevectors": 2, "frequency_cm-1": 48, "speed_km_per_s": 5.2, "lifetime_ps": 59, "percent_of_heat": 4.5}, {"branch": 3, "at": "q = (1/5, 0, 0)", "equivalent_wavevectors": 2, "frequency_cm-1": 65, "speed_km_per_s": 8.9, "lifetime_ps": 22, "percent_of_heat": 3.9}, {"branch": 2, "at": "q = (0, 0, 1/7)", "equivalent_wavevectors": 2, "frequency_cm-1": 50, "speed_km_per_s": 5.0, "lifetime_ps": 38, "percent_of_heat": 2.8}, {"branch": 1, "at": "q = (1/5, 1/5, −1/7)", "equivalent_wavevectors": 4, "frequency_cm-1": 49, "speed_km_per_s": 3.9, "lifetime_ps": 36, "percent_of_heat": 2.5}, {"branch": 3, "at": "q = (1/5, 0, −1/7)", "equivalent_wavevectors": 2, "frequency_cm-1": 77, "speed_km_per_s": 7.5, "lifetime_ps": 13, "percent_of_heat": 2.1}, {"branch": 1, "at": "q = (1/5, 1/5, 0)", "equivalent_wavevectors": 4, "frequency_cm-1": 45, "speed_km_per_s": 4.4, "lifetime_ps": 22, "percent_of_heat": 1.8}, {"branch": 1, "at": "q = (1/5, 0, −1/7)", "equivalent_wavevectors": 2, "frequency_cm-1": 43, "speed_km_per_s": 5.2, "lifetime_ps": 23, "percent_of_heat": 1.8}], "heat_capacity_weighted_anharmonic_linewidth_percent_of_frequency": 1.5, "cubic_forces_at_classical_thermal_displacements_percent_of_harmonic": 13, "four_phonon_percent_of_heat_carrying_phonons_scattering": 7, "tunnelling_percent_of_conductivity": 7}, "measured": ["Measured on MgSiO3 (enstatite, Pbca): thermal conductivity 4.5 W/(m K) (298 K, average of literature measurements, mostly 20-35 C).", "Measured on MgSiO3 (enstatite, Pbca): thermal conductivity 4.34 W/(m K) (293 K).", "Measured on MgSiO3 (enstatite, Pbca): thermal conductivity 4.47 W/(m K) (293 K)."], "structure": {"cell": {"a": 10.064, "b": 8.719, "c": 5.309, "beta": 112.5}, "sites": [["Mg", "4e", 0, 0.0976, 0.25], ["Mg", "4e", 0, 0.7378, 0.25], ["Si", "8f", 0.2081, 0.4097, 0.2039], ["O", "8f", 0.1183, 0.0931, 0.6647], ["O", "8f", 0.1222, 0.2521, 0.1579], ["O", "8f", 0.1513, 0.4709, 0.8827]], "relaxed_in": "r²SCAN", "starting_structure": "a calculated one from the Materials Project"}, "ground_state": {"method": "r²SCAN", "program": "dft", "energy_above_hull_meV_per_atom": 7, "magnetic_order": "none"}, "notes_on_the_results": {"notes": ["The direction of the lowest principal value lies along b.", "The conductivity would be 7% higher without four-phonon scattering, and unchanged in the relaxation-time approximation.", "Our own correction for the longest sound waves, which phono3py's mesh samples poorly, gives 15% of the conductivity.", "Tunnelling isn't calculated again for the mean values without four-phonon scattering, with one isotope of each element and in grains, but is held at 0.63 W/(m K).", "By the fitted force constants, the lowest optical mode at Γ is 117 cm⁻¹, with 73% of its kinetic energy on O (65% on O3) and 26% on Si; and the lowest mode of the waves that double the cell, at the zone-boundary point q = (1, 0, 0), is 87 cm⁻¹, with 63% of its kinetic energy on O (35% on O2 and 22% on O3), 25% on Si and 12% on Mg (12% on Mg2).", "A separate calculation of its harmonic spectrum, by frozen waves, found no imaginary mode at its own wavevectors.", "The remaining notes are on the crystal's structure and ground state.", "The crystal lies 7 meV per atom above another structure of this formula, a measured one (COD 1548551) in space group P2_1/c."]}, "run_times": {"this_property": ["Drawing of randomly displaced supercells: 3 s on 4 vCPUs (AMD EPYC).", "r²SCAN single point, 68 runs: from 7 s (60 atoms, 2×2×2 k-mesh) to 20 s (100 atoms, 2×2×2 k-mesh) on 16 vCPUs (AMD EPYC), summing to 13 min.", "r²SCAN single point, 6 runs: from 14 s (60 atoms, 6 k-points) to 16 s (100 atoms, 2 k-points) on 4 vCPUs (AMD EPYC), summing to 88 s.", "r²SCAN DFPT permittivity and Born charges with their ground state (20 atoms, 45 k-points, further k-points of its own for the field's response): 19 s on 4 vCPUs (AMD EPYC 9R45).", "phono3py and FourPhonon, phonon Boltzmann transport with three-phonon scattering and randomly sampled four-phonon processes, after a fit of force constants to given forces (20 atoms, 350 three-phonon q-points): 4.5 min on 16 vCPUs (AMD EPYC).", "Together these used 4.9 vCPU-hours."]}}